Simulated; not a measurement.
{"formula": "WICl3", "space_group": "C2/c", "property": "magnetic ground state among collinear orders", "method": {"name": "r²SCAN+U+rVV10 (U = 3 eV on W)", "program": "dft", "known_error": "On oxides and halides with a U in our tests, it told rightly whether a magnet has a net moment or is an antiferromagnet in 158 of 184, missed measured ordered moments by 0.3 μB on average, and gave an order to 10 of 11 that really have none. Its competing phases and elements may have used any of our builds. Put on one zero, their energies agreed within 0.13 meV per atom in nine of ten, but about one magnetic run in fifty ended in another state."}, "notes": ["The moments are spins alone, and a site's is that within a sphere whose radius is about 0.4 of its atom's shortest bond. That holds only a third to three quarters of a 4d or 5d ion's spin.", "A label such as I2 counts that element's sites, in the structure's order.", "The values with spin–orbit coupling rest on a further run, with no atom moved and the spins started along c. All the others leave it out.", "The magnetic orders were compared without spin–orbit coupling, which is strong on W, and can change which is lowest.", "With a U, an order of the d orbitals can distort a crystal far more than it really does."], "caution": "Some of these results are doubtful; see the notes after them.", "structure": {"cell": {"a": 11.114, "b": 9.243, "c": 11.095, "beta": 93.76}, "sites": [["W", "8f", 0.1322, 0.245, 0.382], ["I", "4e", 0, 0.037, 0.25], ["I", "4e", 0, 0.4562, 0.25], ["Cl", "8f", 0.0143, 0.2523, 0.9784], ["Cl", "8f", 0.2291, 0.2503, 0.7654], ["Cl", "8f", 0.2481, 0.0645, 0.4987]], "relaxed_in": "r²SCAN+U+rVV10 (U = 3 eV on W)", "starting_structure": "a calculated one from the Alexandria database"}, "values": {"magnetic_order": "antiferromagnetic", "kind_of_order_is_decided_in_this_method": true, "net_moment_μB_per_formula_unit": 0.0, "site_moments_μB": {"W": [1.23, -1.23], "I2": [0.05, -0.05]}, "with_spin_orbit": {"sizes_of_spin_moments_μB": {"W": 1.21}}, "without_it_on_the_same_k_points": {"sizes_of_spin_moments_μB": {"W": 1.23}}, "list_of_orders": [{"order": "the ground state's order (spins opposed in all of the W–W pairs at 3.58 Å, none at 4.01 Å and half at 6.15 Å)", "energy_meV_per_magnetic_atom": -20}, {"order": "spins opposed in all of the W–W pairs at 3.58 Å, all at 4.01 Å and all at 6.15 Å", "energy_meV_per_magnetic_atom": -9.6}, {"order": "parallel spins", "energy_meV_per_magnetic_atom": 0}, {"order": "spins opposed in none of the W–W pairs at 3.58 Å, none at 4.01 Å and all at 6.15 Å", "energy_meV_per_magnetic_atom": 2.2}]}, "ground_state": {"method": "r²SCAN+U+rVV10", "program": "dft", "energy_above_hull_meV_per_atom": 117}, "notes_on_the_results": {"notes": ["By their coarse meshes of k-points, the list's energies can be several meV off.", "The crystal's relaxation began in space group Immm with 10 atoms in the primitive cell, and didn't keep that symmetry.", "Spins are opposed in all of the W–W pairs at 3.58 Å and in none at 4.01 Å. The spins form (001) layers 2.6 to 2.9 Å apart, two up and two down.", "This is the lowest state found from 20 collinear starts. The list's distances and energies, per W, are from rougher runs with fewer k-points, on one structure close to the final one. With the two compared states relaxed and with the full k-points, this state lies 17.7 meV per W below parallel spins. The list leaves out further states, from +4.5 up.", "The electrons with a U may settle in several states, and this is the lowest that a search found in this cell. The orbitals with a U have less symmetry than the starting structure, and the atoms were free to follow. A run that starts from free atoms' orbitals, with high parallel spins, ends instead in a metal. That lies 6 meV per atom above the lowest state that a search of the orbitals finds, with both on a starting guess that a learned potential had relaxed and DFT hadn't.", "A U works against bonds between atoms of Mo or W, and favours moments in their place. In our tests the U stretched the Mo–Mo pairs of four halides 0.6 to 0.7 Å beyond their measured lengths, which r²SCAN alone missed by 0.2 to 0.3. It stretched two other crystals' by 0.2, and left several as they were. In this crystal, atoms of Mo or W have moments, and their polyhedra share edges or faces. Not all such neighbours really bond. But if these do, their moments, their couplings and the gap may be false, and a form with shorter bonds may be more stable.", "The gap in r²SCAN+U+rVV10 may be too narrow, but a U on Mo or W can also open a gap in a crystal that is really a metal."]}}